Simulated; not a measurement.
{"formula": "Ca2TiO4", "space_group": "Fddd", "property": "electric field gradients and quadrupole couplings", "method": {"name": "r²SCAN", "program": "dft", "known_error": "In our tests on 74 crystals, 83 quadrupole couplings of various elements lay typically 10% from the measured ones, and within 25% four times in five, though small ones can be far off."}, "notes": ["The gradients are for atoms at rest. Vzz is the tensor's principal value of largest size. A coupling is the size of eQVzz/h, for the isotope's tabulated quadrupole moment Q (Stone, IAEA, INDC(NDS)-0833, 2021).", "The remaining notes are on the crystal's structure and ground state.", "In a wide-gap oxide of Ti, V, Nb, Ta, Mo or W, the gap in r²SCAN is typically 0 to 15% below the measured edge of absorption, by our tests."], "caution": "Some of these results are doubtful; see the notes after them.", "values": {"sites": {"Ca": {"Vzz_1e21_V_per_m2": -5.13, "asymmetry": 0.36, "isotope": "43Ca", "quadrupole_coupling_size_MHz": 5.06, "highest_NQR_line_MHz": 1.07}, "Ti": {"Vzz_1e21_V_per_m2": -5.96, "asymmetry": 0.83, "Vzz_axis": "along b", "isotope": "49Ti", "quadrupole_coupling_size_MHz": 35.6, "highest_NQR_line_MHz": 7.06}, "O": {"Vzz_1e21_V_per_m2": 1.86, "asymmetry": 0.74, "isotope": "17O", "quadrupole_coupling_size_MHz": 1.15, "highest_NQR_line_MHz": 0.319}}}, "structure": {"origin_choice": 2, "cell": {"a": 6.374, "b": 10.242, "c": 12.304}, "sites": [["Ca", "16f", 0.125, 0.4365, 0.125], ["Ti", "8a", 0.125, 0.125, 0.125], ["O", "32h", 0.0361, 0.2596, 0.4498]], "relaxed_in": "r²SCAN", "starting_structure": "a calculated one from the Alexandria database"}, "ground_state": {"method": "r²SCAN", "program": "dft", "energy_above_hull_meV_per_atom": 47, "magnetic_order": "none"}, "notes_on_the_results": {"notes": ["Where the asymmetry is near 1, Vzz's sign and axis say little.", "The remaining notes are on the crystal's structure and ground state.", "The crystal lies 47 meV per atom above another structure of this formula, one built by analogy with a form of Ca₂GeO₄, in space group Pnma."]}, "run_times": {"this_property": ["r²SCAN single point with electric field gradients (14 atoms, 180 k-points): 18 s on 4 vCPUs (AMD EPYC)."]}}